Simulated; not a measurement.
{"formula": "Ti3NbCo", "space_group": "C2/m", "property": "electric field gradients and quadrupole couplings", "method": {"name": "r²SCAN", "program": "dft", "known_error": "In our tests on 74 crystals, none a known magnet or with a U, 83 quadrupole couplings lay typically 10% from the measured ones, but small ones can be far off, and in four salts with nearly degenerate d orbitals Fe's Mössbauer splittings were mostly 1.6 to 3 times too large."}, "notes": ["The gradients are for atoms at rest. Vzz is the tensor's principal value of largest size. A coupling is the size of eQVzz/h, for the isotope's tabulated quadrupole moment Q (Stone, IAEA, INDC(NDS)-0833, 2021). A site's number counts its element's sites in the structure's order.", "The gradients are those of the magnetic state, whose order, uneven filling of the orbitals or slight distortion can give a site a gradient or an asymmetry that the structure's symmetry forbids. Where it makes a site's atoms differ, the largest is given. An NQR line leaves out the hyperfine field of that order, which would split it.", "The remaining notes are on the crystal's structure and ground state.", "r²SCAN puts the magnetic metals Cr, Fe and Co too low in energy beside many of their compounds, so one that has been made can seem unstable, most of all where that element is among its competing phases.", "r²SCAN can give a metal moments that are too large, or that the real one lacks, and can choose the wrong order."], "caution": "Some of these results are doubtful; see the notes after them.", "structure": {"cell": {"a": 15.87, "b": 3.021, "c": 6.758, "beta": 103.17}, "sites": [["Ti", "4i", 0.0018, 0, 0.2209], ["Ti", "4i", 0.1878, 0, 0.878], ["Ti", "4i", 0.2002, 0, 0.327], ["Nb", "4i", 0.3995, 0, 0.4521], ["Co", "4i", 0.4017, 0, 0.9433]], "relaxed_in": "r²SCAN", "starting_structure": "a calculated one from the Alexandria database"}, "values": {"sites": {"Ti1": {"Vzz_1e21_V_per_m2": -0.93, "asymmetry": 0.92, "isotope": "49Ti", "quadrupole_coupling_size_MHz": 5.56, "highest_NQR_line_MHz": 1.08}, "Ti2": {"Vzz_1e21_V_per_m2": 2.3, "asymmetry": 0.99, "isotope": "49Ti", "quadrupole_coupling_size_MHz": 13.7, "highest_NQR_line_MHz": 2.63}, "Ti3": {"Vzz_1e21_V_per_m2": -0.41, "asymmetry": 0.67, "isotope": "49Ti", "quadrupole_coupling_size_MHz": 2.46, "highest_NQR_line_MHz": 0.503}, "Nb": {"Vzz_1e21_V_per_m2": 2.85, "asymmetry": 0.74, "Vzz_axis": "at 33° to its shortest bond (to Ti)", "isotope": "93Nb", "quadrupole_coupling_size_MHz": 22.1, "highest_NQR_line_MHz": 3.51}, "Co": {"Vzz_1e21_V_per_m2": -1.4, "asymmetry": 1.0, "isotope": "59Co", "quadrupole_coupling_size_MHz": 14.2, "highest_NQR_line_MHz": 2.72}}}, "ground_state": {"method": "r²SCAN", "program": "dft", "energy_above_hull_meV_per_atom": 65, "magnetic_order": "ferromagnetic"}, "notes_on_the_results": {"notes": ["By Löwdin's projections, Nb's d orbitals hold 4.60 electrons, and dxy + dx²−y² − (dxz + dyz)/2 − dz² is −0.08, with z along the axis of Vzz. These counts move charge from anions to cations, so they compare only between sites with like neighbours, and to about 0.03 electron. A positive imbalance makes Vzz more positive, but uneven p orbitals, which aren't counted, often outweigh it.", "At Ti1, Ti2, Ti3 and Co, a coarser mesh of k-points may change the gradient by up to a quarter, or by 0.04 × 10²¹ V/m² where it is small.", "Where the asymmetry is near 1, Vzz's sign and axis say little."]}, "run_times": {"this_property": ["r²SCAN single point with electric field gradients, 2 runs (10 atoms, spin-polarised): 2.4 min (1,470 k-points) and 4.1 min (2,916 k-points) on 16 vCPUs (AMD EPYC).", "r²SCAN single point (10 atoms, 720 k-points, spin-polarised): 92 s on 16 vCPUs (AMD EPYC).", "Together these used 2.1 vCPU-hours."]}}